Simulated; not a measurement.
{"step": "Si3H8* → SiH3SiHSiH3* + H*", "covered_by": "dmbd*, 2 in the cell, or 1.2 a nm²", "abbreviations": {"dmbd": "2,3-dimethylbutadiene, C6H10"}, "face": "CsCl-type RuSi(110)", "about": "Part of a network of reactions for the thermal atomic layer deposition of RuSi on itself. The slab was cut from the crystal at rev-vdW-DF2's lattice (a = 2.931 Å), and is 6.3 Å thick, with its lowest 50% of atoms held and Ru and Si outermost. In rev-vdW-DF2 it had the lowest surface energy of 8 endings of 5 low-index faces that aren't polar, each in its smallest cell, at chemical potentials midway between those of the film's equilibria with its two neighbouring solids. In rev-vdW-DF2's tests of this slab with Cl, CO and an adatom, a finer k-mesh than the energies' moved an energy of adsorption by up to 0.03 eV (1.5%), a wider cell (where the site was the same) by 0.02 eV (1.1%), and more held layers by 0.04 eV (2.2%), where the percentages are of those energies' mean size. The film is taken to be this form of the crystal, though it may grow in another, or be amorphous.", "method": "Plane-wave PAW DFT in our DFT code. rev-vdW-DF2 made the structures and vibrations, from starts that learned potentials proposed, and r²SCAN+rVV10, optB88-vdW and RPBE are single points on those structures. optB88-vdW is close kin to rev-vdW-DF2, so their agreement shows little. RPBE has no dispersion, so it binds large fragments too weakly, to the slab and to each other. A star marks what is adsorbed. Energies are electronic, with no zero-point energy unless they say so. PET-MAD ran with D3 dispersion. The slab is Ru56Si56, with its lowest 56 atoms held, in a cell of 1.70 nm² by 22.5 Å, with a dipole correction. Its k-mesh is 2×2 shifted for structures and 3×3 for energies, which are extrapolated from a Gaussian smearing of 0.2 eV. Each energy had a search for lower electronic states. rev-vdW-DF2's also tested for a magnet, and the other methods have spin only where it found one. In a bond or a structure the slab's atoms are marked (s) and the layer's (l), and z is from the slab's highest atom under the layer alone. Atoms count as bonded within 1.22 times the sum of their covalent radii plus 0.1 Å, and hollows of different stacking aren't told apart. Wavenumbers are with the slab held still, so by the reduced mass the stretch of a bond to one of its atoms is too low, by up to about half where that atom is much the lighter. The layer is held still too, so the stretch of a heavy atom's bond to one of its light atoms can be several times too low. The layer's copies are spectators, and whatever the equation names is added to them. Every structure has that same count, which stay whole on the slab but are arranged anew, and its energy is taken against the layer alone, as its own search arranged it, which needn't be the lowest way. What is added can squeeze the spectators into the rest of a small cell, which can cost more than on a wide face at this coverage. Only a metal atom that is added, bare or in a complex, may bond to spectators, and not if one of its ligands is their like. Any other bond to one counts as another species, and so as another step. Whether such a layer would form, or last at a process's temperature, isn't tested here. Each reactant and product is at its lowest found, in a cell of its own with the whole layer. But Si3H8* was sought by landing the free molecule, so a lower form may lie behind a barrier. A path may pass through such a form, and the values still count from the given one.", "the_layer_alone_in_rev-vdW-DF2": {"copies_by_their_bonds": {"C to 1 Ru (×4)": 2}}, "search": "The learned potential PET-MAD began 18 scans and 40 guesses with the bonds half made, tried tops in 64 further arrangements of the spectators, and refined the lowest. DFT tried 2 of its lowest paths, and a lower one may exist. Moves between sites, of the spectators too, are taken to be faster than the step.", "known_errors": ["Against 15 barriers of small molecules on Ru, Rh, Ir and NiAl, derived from measurements (three are those of functionals that match molecular beams, one of them RPBE), the mean absolute error was 0.41 eV (46% of the mean size) in rev-vdW-DF2, 0.50 (55%) in r²SCAN+rVV10, 0.35 (39%) in optB88-vdW and 0.16 (18%) in RPBE. On average rev-vdW-DF2 put the 7 from the gas 0.56 eV (77%) too low, the 5 splittings on the surface 0.29 eV (31%) too low and the 3 recombinations 0.28 eV (22%) too high. In rev-vdW-DF2, 29 differences between them of over 0.2 eV (0.87 on average) were 58% off, and 86% had the right sign. So rev-vdW-DF2 missed our pass mark (0.2 eV and 25%, with differences under 50% off and 85% right in sign). RPBE met it. Trends between faces are barely tested. No measured case had a halogen, a precursor or a large ligand, or was on Mo or a silicide.", "That check is of clean faces. Among spectators only two values were checked, water's binding among O on Ru and CO's barrier to burning among O on Rh (with 0.44 of a layer, against the measured 0.5), and the mean absolute error was 0.18 eV (20% of the mean size) in rev-vdW-DF2, 0.33 (37%) in r²SCAN+rVV10, 0.18 (21%) in optB88-vdW and 0.27 (30%) in RPBE. These are too few for a pass.", "A lower arrangement may exist. A fragment that is no step's reactant has seldom had such a start.", "Of 161 random states and tops on covered faces, a search twice as long from another seed found one lower by over 0.1 eV for 29 (18%), by 1.12 eV at most, and only a higher one for 25. It found one for 1 of the 2 that had none.", "In 14 random cases with no spin in the narrower cells, VASP's r²SCAN+rVV10 gave the saddles' heights over their two ends within 0.008 eV of this program's on average (1.0% of their mean size), and 0.04 eV at worst."], "outcome": "The top is a saddle that was converged on DFT's forces, with a negative curvature along its mode. DFT relaxations from its two sides gave the structures before and after it. Those could stop at 0.05 eV/Å, so either may be a shelf and no true minimum.", "top_above_the_reactants_eV": {"covered": {"rev-vdW-DF2": 0.77, "r²SCAN+rVV10": 0.8, "optB88-vdW": 0.71, "RPBE": 0.84, "range": "0.13 eV, 17% of their mean size (0.09 eV without RPBE)"}, "clean": {"rev-vdW-DF2": 0.67, "r²SCAN+rVV10": 0.69, "optB88-vdW": 0.6, "RPBE": 0.7}}, "top_above_the_free_molecule_eV": {"covered": {"rev-vdW-DF2": -2.92, "r²SCAN+rVV10": -3.25, "optB88-vdW": -2.58, "RPBE": -1.2, "range": "2.05 eV, 82% of their mean size (0.67 eV without RPBE)", "signs": "agree"}, "clean": {"rev-vdW-DF2": -3.2, "r²SCAN+rVV10": -3.55, "optB88-vdW": -2.88, "RPBE": -1.65}}, "top_above_the_products_eV": {"covered": {"rev-vdW-DF2": 0.21, "r²SCAN+rVV10": 0.2, "optB88-vdW": 0.01, "RPBE": 0.34, "range": "0.33 eV, 174% of their mean size (0.20 eV without RPBE)"}, "clean": {"rev-vdW-DF2": 0.32, "r²SCAN+rVV10": 0.37, "optB88-vdW": 0.11, "RPBE": 0.31}}, "reaction_energy_eV": {"covered": {"rev-vdW-DF2": 0.56, "r²SCAN+rVV10": 0.6, "optB88-vdW": 0.7, "RPBE": 0.5, "range": "0.20 eV, 34% of their mean size (0.14 eV without RPBE)", "signs": "agree"}}, "rise_of_the_top_from_the_clean_face_eV": {"rev-vdW-DF2": 0.27, "r²SCAN+rVV10": 0.3, "optB88-vdW": 0.3, "RPBE": 0.45, "range": "0.18 eV, 55% of their mean size (0.03 eV without RPBE)", "signs": "agree"}, "entrance": "PET-MAD pressed the molecule through the layer onto the slab and lifted it off in several ways, and DFT relaxed only the highest point of the lowest one or two, with the height of its centre held and springs that keep its bonds from stretching far, which can raise it. A point whose layer then moved by over 0.8 Å is passed over, so the easiest way in may be lower. It lay 5.2 Å from the slab, and at -0.17 eV against the free molecule in rev-vdW-DF2. So no clear barrier over the gas was seen, but the potential may hide one further in.", "rates": {"about": "By transition-state theory, at kT/h over the highest in free energy of the top and the two sides, with no tunnelling, diffusion or count of equivalent paths. Where two fragments meet, a constant is per site, and is to be multiplied by both coverages. The adsorbate's atoms vibrate harmonically on a rigid slab, with imaginary modes and those under 50 cm⁻¹ raised to that, which understates the entropy of what is loosely bound. They leave out the layer's own vibrations and the entropy of its arrangements.", "°C": [200, 300, 400], "forward": {"rev-vdW-DF2_zero_point_change_to_the_top_eV": -0.05, "rev-vdW-DF2_prefactor_over_the_top_at_300_°C_per_s": "2.7e+12", "log10_rate_constant_per_s": {"rev-vdW-DF2": [4.7, 6.0, 7.0], "r²SCAN+rVV10": [4.4, 5.8, 6.8], "optB88-vdW": [5.3, 6.6, 7.5], "RPBE": [4.0, 5.5, 6.5], "range": [1.3, 1.1, 1.0], "range_without_RPBE": [0.9, 0.8, 0.7]}}, "backward": {"rev-vdW-DF2_zero_point_change_to_the_top_eV": 0.08, "rev-vdW-DF2_prefactor_over_the_top_at_300_°C_per_s": "1.5e+12", "log10_rate_constant_per_s": {"rev-vdW-DF2": [9.0, 9.5, 9.9], "r²SCAN+rVV10": [9.2, 9.7, 10.0], "optB88-vdW": [11.2, 11.4, 11.4], "RPBE": [7.7, 8.4, 8.9], "range": [3.5, 3.0, 2.5], "range_without_RPBE": [2.2, 1.9, 1.5]}}, "from_the_gas": {"about": "Of an ideal gas that is trapped at every collision, and then either leaves or takes this step, on 15 sites a nm². It assumes a free way to where the path begins, which may be a ready hole in the layer, so the real chance may be orders of magnitude lower.", "collisions_per_site_and_s_at_10_Pa": [8400.0, 7600.0, 7000.0], "log10_chance_per_collision_if_the_way_in_is_free": {"rev-vdW-DF2": [0.0, 0.0, 0.0], "r²SCAN+rVV10": [0.0, 0.0, 0.0], "optB88-vdW": [0.0, 0.0, 0.0], "RPBE": [0.0, 0.0, 0.0], "range": [0.0, 0.0, 0.0], "range_without_RPBE": [0.0, 0.0, 0.0]}}}, "in_rev-vdW-DF2": {"apart": {"Si3H8*": "Si to 2 Ru and 1 Si (×2); H to 1 Ru (×2); Si to 2 Ru", "H*": "H to 1 Ru", "SiH3SiHSiH3*": "Si to 2 Ru and 1 Si (×3); H to 1 Ru (×3)"}, "along_the_path": {"before": {"eV_against_the_top_on_the_structures_mesh": -0.76, "parting_Si5–H6_Å": 1.51, "bonded": "Si to 2 Ru and 1 Si (×2); H to 1 Ru (×2); Si to 2 Ru"}, "top": {"eV_against_the_top_on_the_structures_mesh": 0.0, "parting_Si5–H6_Å": 2.28, "bonded": "Si to 2 Ru; H to 1 Ru (×2); Si to 2 Ru and 2 Si; H to 1 Si; Si to 2 Ru and 1 Si"}, "after": {"eV_against_the_top_on_the_structures_mesh": -0.21, "parting_Si5–H6_Å": 2.99, "bonded": "Si to 2 Ru; H to 1 Ru (×2); Si to 2 Ru and 1 Si (×2); H to 1 Si"}}, "at_the_top": {"bonds_to_the_slab_Å": {"Si1–Ru(s)": [2.42, 2.46], "H4–Ru(s)": [1.71], "Si5–Ru(s)": [2.3, 2.31], "Si5–Si(s)": [2.64, 2.67], "H6–Si(s)": [1.56], "Si8–Ru(s)": [2.41, 2.51], "Si8–Si(s)": [2.85], "H9–Ru(s)": [1.73]}, "own_bonds_Å": {"Si1–H2": 1.5, "Si1–H3": 1.5, "Si1–H4": 1.76, "Si1–Si5": 2.87, "Si5–H7": 1.5, "Si5–Si8": 2.93, "Si8–H9": 1.7, "Si8–H10": 1.5, "Si8–H11": 1.5}, "bader_charge_e": 0.1, "bader_charges_e": {"Si1": 1.82, "Si5": 1.15, "Si8": 1.85}, "work_function_eV": {"the_layer_alone": 4.12, "with_it": 4.05}, "wavenumbers_cm-1": "124i 119 145 199 218 306 310 316 342 362 373 431 527 536 556 599 636 644 652 660 678 948 961 981 1164 1582 1639 1749 2073 2075 2089 2090 2120", "to_the_nearest_spectators_Å": ["H10–H(l) 2.10", "H9–H(l) 2.19"], "structure_Å": "Si1 0.00 0.00 1.90; H2 0.75 -0.90 2.84; H3 -0.74 0.95 2.80; H4 -1.36 -1.07 1.63; Si5 2.47 1.43 1.68; H6 1.25 3.28 2.19; H7 2.67 1.17 3.14; Si8 4.60 3.42 1.91; H9 6.11 4.18 1.64; H10 5.17 2.52 2.97; H11 3.91 4.50 2.69; Ru(s) 1.06 0.93 -0.07; Ru(s) -1.10 -1.00 -0.06; Si(s) 1.09 3.42 0.64; Si(s) 3.64 -0.20 -0.09; Ru(s) 3.56 2.49 -0.06; Si(s) 3.51 5.01 -0.19; Ru(s) 5.99 4.07 -0.08; H(l) 5.49 0.56 2.31; H(l) 7.14 5.89 2.53"}}, "notes": ["Some of the clean face's values are from a cell of another width."], "doubts": ["Some of these results are doubtful; see the notes after them."], "notes_on_the_results": {"doubts": ["On PET-MAD 21 of 56 starts of Si3H8* broke up, so it may split where it reaches the slab, as most of those starts put it in a ready hole in the layer. Its state is only the lowest that stayed whole.", "On PET-MAD 82 of 112 starts of Si3H8* on the clean face broke up, so it may split as it lands. Its state is only the lowest that stayed whole.", "SiH3SiHSiH3* is 0.31 eV higher in rev-vdW-DF2 in the lowest pose found with no bond past the usual limit.", "In rev-vdW-DF2 1 of 3 starts of SiH3SiHSiH3* didn't stay as they were. The lowest of those became SiH3SiHSiH2* + H*, 0.00 eV below the given state, which may be short-lived.", "In rev-vdW-DF2 1 of 6 starts of SiH3SiHSiH3* on the clean face didn't stay as they were. The lowest of those became SiH3SiHSiH2* + H*, 0.81 eV above the given state, which may be short-lived.", "The top, with the layer, moves an atom of the slab by about 0.85 Å, so it doesn't simply lie on the face as that was cut.", "The clean face's top moves an atom of the slab by 0.78 Å, so it doesn't simply lie on the face as that was cut."]}, "run_times": ["a search for a fragment's layers with the learned potential PET-MAD (256 atoms): 8,240 s on 16 vCPUs (AMD EPYC).", "anneals by molecular dynamics, and relaxations with a learned potential, and not DFT (144 atoms): 32 s on one shared H100.", "relaxations with a learned potential, and not DFT (144 atoms): 2 s on one shared H100.", "rev-vdW-DF2 relaxation of a slab in our DFT code, 5 runs (144 atoms): 154 to 450 s each on 16 vCPUs (AMD EPYC).", "rev-vdW-DF2 single point on a slab in our DFT code, with a search for lower electronic states, 4 runs (144 to 155 atoms): 48 to 611 s each on 16 vCPUs (AMD EPYC).", "a search for a fragment's poses with the learned potential PET-MAD (123 atoms): 1,938 s on 16 vCPUs (AMD EPYC).", "a search for a step's saddles with the learned potential PET-MAD, 2 runs (123 to 155 atoms): 1,667 to 2,264 s each on 16 vCPUs (AMD EPYC).", "a search for a fragment's poses among spectators with the learned potential PET-MAD (155 atoms): 1,963 s on 16 vCPUs (AMD EPYC).", "rev-vdW-DF2 search for a saddle and its ends in our DFT code, with the learned potential PET-MAD choosing the steps (155 atoms): 1,132 s on 16 vCPUs (AMD EPYC).", "r²SCAN+rVV10 single point on a slab in our DFT code, with a search for lower electronic states, 2 runs (144 to 155 atoms): 260 to 311 s each on 16 vCPUs (AMD EPYC).", "optB88-vdW single point on a slab in our DFT code, with a search for lower electronic states, 2 runs (144 to 155 atoms): 98 to 124 s each on 16 vCPUs (AMD EPYC).", "RPBE single point on a slab in our DFT code, with a search for lower electronic states, 2 runs (144 to 155 atoms): 72 to 77 s each on 16 vCPUs (AMD EPYC).", "rev-vdW-DF2 force constants of an adsorbate by finite differences in our DFT code, 2 runs (155 atoms): 647 to 1,206 s each on 16 vCPUs (AMD EPYC)."]}